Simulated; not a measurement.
{"formula": "CuMg2AlSe4", "space_group": "I-42m", "property": "point defect", "of": {"defect": "Li on Mg's site"}, "method": {"name": "r²SCAN supercell at one k-point, searched from several starting structures in PBEsol, corrected for its size, and set against HSE06's band edges", "program": "VASP 6.6.1, with our DFT code for the band edges and the permittivity, and pydefect 0.10.1 for the correction", "known_error": "Twenty-four acceptors' levels were 0.26 eV from measured ones on average, and mostly too deep; formation energies were 0.5 eV off for Schottky and Frenkel pairs, nearly all in halides, and a like calculation of neutral oxygen vacancies was 0.8 eV off."}, "notes": ["Charges from +1 to −1 were calculated, in a supercell of 48 atoms whose images lie 10.8 Å apart. There, at one mean-value k-point, away from Γ, VASP relaxed nine defect structures with PBEsol, and then, with r²SCAN, the best at each charge that the defect held. A relaxation stops, often at its first step in the second functional, once it is predicted to gain under 4 meV more in the first or 8 meV in the second, and that gain is counted. One that runs out of steps may have up to 50 meV left. The size correction (after Kumagai and Oba) uses a static permittivity of 7.5 to 7.7 by axis.", "The remaining notes are on the crystal's structure and ground state.", "r²SCAN puts Cu's and Ag's filled d levels too high, so such a compound's gap is typically 0.6 to 1.1 eV too narrow, and can close."], "caution": "Some of these results are doubtful; see the notes after them.", "structure": {"cell": {"a": 5.767, "c": 11.493}, "sites": [["Cu", "2a", 0, 0, 0], ["Mg", "4d", 0, 0.5, 0.25], ["Al", "2b", 0, 0, 0.5], ["Se", "8i", 0.2457, 0.2457, 0.3844]], "relaxed_in": "r²SCAN", "starting_structure": "a calculated one from the Alexandria database"}, "values": {"host_band_gap_eV": 2.72, "stable_charges": [0, -1], "transition_levels": [{"charges": "0/-1", "above_valence_band_eV": 0.89, "below_conduction_band_eV": 1.82}], "formation_energy_with_fermi_level_at_valence_band_top_eV": {"0": 0.57, "-1": 1.47}, "formation_energy_with_fermi_level_in_mid_gap_eV": 0.11, "growth_for_these_energies": {"favours_the_defect": "most", "chemical_potentials_from_elements_at_0_K_eV": {"Li": -2.42, "Mg": -2.89}, "in_equilibrium_with": ["the phases into which the crystal would decompose, in its place", "solid MgSe from the Materials Project", "solid CuAlSe₂ from the Materials Project", "solid Cu₂AlSe₃ from OQMD", "solid LiAlSe₂ from the Materials Project"]}, "unpaired_electrons": {"0": 1, "-1": 0}}, "ground_state": {"method": "r²SCAN", "program": "our DFT code", "energy_above_hull_meV_per_atom": 18, "magnetic_order": "none"}, "notes_on_the_results": {"notes": ["Aligned by the mean electrostatic potential, HSE06's valence-band top lies 0.74 eV below r²SCAN's, and its conduction-band bottom 0.04 eV above r²SCAN's, whose gap is 1.94 eV with the supercell's settings. Unless it is said below, a deep level stays put while those edges move, so its depth changes by that edge's shift.", "At a charge of −1, it has 4 Se at 2.50 Å, where Mg had 4 Se at 2.56 Å. At a charge of 0, with one unpaired electron and 57% of the atoms' spin on four Cu, it has 4 Se at 2.50 Å, where Mg had 4 Se at 2.56 Å.", "These energies put the crystal 18 meV per atom above its competing phases of other formulas, which is within the functional's error, so it is taken as level with them, which narrows the chemical potentials' range or fixes them.", "The following capture's numbers are only for information, and aren't settled, since its level may in truth be shallow. At a charge of 0 the defect can capture an electron from the conduction-band bottom, which frees 1.82 eV. The atoms then move, by 0.5 amu^½ Å in mass-weighted distance, and give 0.09 eV to phonons, so the emission peaks at 1.74 eV. Of that relaxation, 0.08 eV is the correction for the cell's size, mostly for the ions' polarisation beyond it. The motion and its forces are only those within the cell. They relax too little within the cell for the phonons' energy to be told from noise, but by a classical estimate the band is 0.16 eV wide at half its height at 300 K. As it came, that energy is 33 meV, for a Huang–Rhys factor of 2.6, which is only for information. The two states' parabolas cross 8.7 eV up, which is the classical barrier to capture without light. Any error in HSE06's gap passes into these energies.", "With the Fermi level less than 1.25 eV below the conduction-band bottom its energy is below zero, so it would form until it had pushed the Fermi level back.", "The depth of the level (0/−1) is nearly all the valence-band top's move to HSE06's and the size correction, so it may in truth be shallow. Only the nearest neighbours are listed, so longer bonds may be left out. HSE06 often makes so wide a gap too narrow, by a few tenths of an eV or, in the widest, by over 2 eV, so levels may lie further from one edge or both than is given, and one just inside the true gap may be missed. The edges' error also passes into the formation energies of charged states, and of those with a shallow or localised carrier."]}, "run_times": {"this_property": ["Our DFT code, r²SCAN single point (8 atoms, 75 k-points): 10 s on 4 vCPUs (AMD EPYC).", "Our DFT code, HSE06 single point with band energies (8 atoms, 75 k-points, bands at 2 k-points): 40 s on 16 vCPUs (AMD EPYC).", "Our DFT code, r²SCAN single point with band energies (8 atoms, 5×5×5 k-mesh, bands at 4 k-points): 11 s on 4 vCPUs (AMD EPYC).", "Our DFT code, r²SCAN DFPT Γ-point phonons, permittivity and Born charges with their ground state (8 atoms, 75 k-points, further k-points of its own for the field's response): 34 s on 16 vCPUs (AMD EPYC).", "pydefect, finite-size charge corrections, 18 runs: 2 to 4 s each on 4 vCPUs (AMD EPYC), summing to 49 s.", "Its runs, timed or not, include those on the perfect crystal, and any on an element, but not those behind its hull of competing phases."]}}